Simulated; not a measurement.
{"formula": "Ra2CrNbO6", "space_group": "Fm-3m", "property": "Bader charges", "method": {"name": "r²SCAN+U (U = 1 eV on Cr), with Bader's analysis of the density", "program": "our DFT code", "known_error": "In our tests on over 100 crystals, our DFT code's and VASP's mean charges of an element differed by 0.01 e in the median, and by about 0.3 e at most, in perchlorates, where our DFT code's match a calculation with all the electrons."}, "notes": ["A Bader charge is not an oxidation state: in a salt it's usually smaller, and in an alloy it also counts how the atoms share the space.", "Our own script averages the atoms' charges, and gives any maximum of the density on a bond between two like atoms of a non-metal or metalloid to those atoms.", "The values leave out spin–orbit coupling.", "The remaining notes are on the crystal's structure and ground state.", "Nearly all the compounds of Ra from which the hull is built are copies of like elements' compounds, so a missing competing phase is likelier than usual.", "In our tests on oxides, the gap in r²SCAN with a U missed measured ones by 0.5 eV on average, and was about as often too wide as too narrow.", "r²SCAN+U can choose the wrong magnetic order, or give one to a crystal that really has none."], "caution": "The crystal's structure or ground state is in some doubt; see the notes after the results.", "structure": {"cell": {"a": 8.171}, "sites": [["Ra", "8c", 0.25, 0.25, 0.25], ["Cr", "4a", 0, 0, 0], ["Nb", "4b", 0.5, 0.5, 0.5], ["O", "24e", 0.2528, 0, 0]], "relaxed_in": "r²SCAN+U (U = 1 eV on Cr)", "starting_structure": "a guess, made by putting other elements into a known structure and scaling its cell"}, "values": {"mean_charges_e": {"Ra": 1.62, "Cr": 1.89, "Nb": 2.77, "O": -1.32}, "mean_basin_volumes_Å3": {"Ra": 22.8, "Cr": 8.2, "Nb": 9.0, "O": 12.3}}, "ground_state": {"method": "r²SCAN+U", "program": "our DFT code", "energy_above_hull_meV_per_atom": 26, "magnetic_order": "antiferromagnetic"}, "notes_on_the_results": {"notes": ["The remaining notes are on the crystal's structure and ground state.", "The crystal lies 26 meV per atom above another structure of this formula, one built by analogy with a form of Ba₂CrNbO₆, in space group P6_3/mmc.", "In rougher runs, whose k-points may differ, another magnetic order lies only 1.4 meV per Cr above the one that is given, and has a gap in r²SCAN+U that is about 0.5 eV wider."]}, "run_times": {"this_property": ["Our DFT code, r²SCAN+U single point with Bader charges (20 atoms, 216 k-points, spin-polarised): 29 s on 16 vCPUs (Intel Xeon)."]}}